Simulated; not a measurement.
{"formula": "CdTe", "space_group": "F-43m", "property": "a calculation that gave no result", "of": {"calculation": "a search for hops corrected by DFT", "settings": {"ion": "Te", "by": "vacancy", "directions": 1}}, "method": {"name": "a search for hops corrected by DFT, for the crystal as relaxed in r²SCAN+rVV10", "program": "UPET 0.3.1, and the DFT code"}, "notes": ["The remaining notes are on the crystal's structure and ground state.", "Without spin–orbit coupling, a narrow gap in r²SCAN+rVV10 of a compound of Sb, Te, Hg or Tl can be too wide as well as too narrow.", "With spin–orbit coupling a gap in r²SCAN+rVV10 is usually too narrow, so it needn't be nearer the real one than the gap without."], "structure": {"cell": {"a": 6.52}, "sites": [["Cd", "4a", 0, 0, 0], ["Te", "4c", 0.25, 0.25, 0.25]], "relaxed_in": "r²SCAN+rVV10", "starting_structure": "a measured one from the Crystallography Open Database"}, "ground_state": {"method": "r²SCAN+rVV10", "program": "dft", "energy_above_hull_meV_per_atom": 0, "magnetic_order": "none"}, "notes_on_the_results": {"notes": ["No barrier is given for Te by vacancies, since DFT moves the vacancy's atoms so far from the learned potential's places that it may be another one. The search ran in the learned potential PET-MAD, in a supercell of 54 atoms that repeats every 13.8 Å, with the crystal's lattice held. The vacancy is made by removing Te²⁻, against a uniform background charge. Energies are counted from the vacancy's lowest form, and the potential's values, in the same supercell, are in brackets. Those come from structures that the potential relaxed and DFT didn't. The hop calculated in r²SCAN+rVV10 is one of 4.61 Å along ⟨110⟩, with its saddle at 1.34 eV (1.41). The potential's own energies, on structures that it relaxed and DFT didn't, give 1.41 eV in this supercell. Taken as they stand, DFT's give a path in all three directions at 1.34 eV. That figure fails a check, so it may be far off, and doesn't count as a value. The potential's own figures are also in doubt, since the top of a hop that may decide the barrier changes from 1.41 to 1.07 eV between supercells of 54 and 324 atoms. Within one search, any second potential only recalculates the energies, with no atom moved, and its figures aren't given here."]}, "run_times": {"this_calculation": ["The learned potential PET-MAD, relaxations and nudged elastic bands for a vacancy's hops (53 atoms, at least 1 path, minima and saddles relaxed again with 323 atoms): 4.2 min on 16 vCPUs (AMD EPYC).", "The learned potential PET-MAD, finite-difference Hessian to precondition DFT's steps, 2 runs (53 atoms): 43 s each on 4 vCPUs (AMD EPYC).", "r²SCAN+rVV10 single point, 13 runs (53 atoms, 1 k-point, charged cell): 45 s to 2.0 min each on 16 vCPUs, summing to 17 min.", "Together these used 5.8 vCPU-hours."]}}